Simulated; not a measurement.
{"formula": "KCd2Zn2P3", "space_group": "R-3m", "property": "refractive index and optical absorption", "method": {"name": "r²SCAN by independent particles, moved to HSE06's gap, without excitons, local fields, phonons or spin–orbit coupling", "program": "dft", "known_error": "In our tests on 54 crystals with direct gaps over 1.2 eV, it missed the refractive index measured below the gap by 3% on average, while Abbe numbers were about a quarter too high, and absorption near the edge was often only half the measured."}, "notes": ["The onsets share the error of HSE06's gap. In our tests on 150 semiconductors to which it gave 1 to 4 eV, HSE06 missed the measured gap by 0.3 eV on average, and was up to about 1 eV too narrow in ionic ones."], "caution": "Some of these results are doubtful; see the notes after them.", "values": {"refractive_index_at_long_wavelengths": 3.06, "electronic_permittivity": 9.36, "refractive_index_at_589_nm": 3.5, "refractive_index_at_589_nm_by_polarisation": {"across c": 3.55, "along c": 3.41}, "birefringence_at_long_wavelengths": 0.225, "birefringence_at_589_nm": 0.148, "abbe_number": null, "onset_of_direct_absorption_at_1_per_μm_eV": 1.13, "onset_above_band_gap_eV": 0.07, "onset_of_direct_absorption_at_10_per_μm_eV": 2.49, "direct_absorption_at_589_nm_per_μm": 3.5, "efficiency_of_an_ideal_solar_cell_0.5_μm_thick_by_direct_absorption_percent": 28.4}, "structure": {"cell": {"a": 4.088, "c": 37.237}, "sites": [["K", "3a", 0, 0, 0], ["Cd", "6c", 0, 0, 0.1999], ["Zn", "6c", 0, 0, 0.4037], ["P", "3b", 0, 0, 0.5], ["P", "6c", 0, 0, 0.2695]], "relaxed_in": "r²SCAN", "starting_structure": "a calculated one, made by putting other elements into a structure from the Materials Project or the Crystallography Open Database and relaxing it with the learned potential PET-OMat"}, "ground_state": {"method": "r²SCAN", "program": "dft", "energy_above_hull_meV_per_atom": 0, "magnetic_order": "none"}, "notes_on_the_results": {"notes": ["Every transition is moved up by 0.27 eV, which makes the least direct gap 1.06 eV, as in HSE06. That is also its band gap.", "The transition across r²SCAN's least direct gap, at Γ, is allowed: its Kane energy 2|p|²/m is 4.47 eV, as a mean over polarisations (6.7 across c and 0.00 along c). That is summed over the 2 transitions within about 0.03 eV of the lowest.", "Some polarisation reaches 1 per μm at 1.10 eV, and at 2.26 eV all of them do, a spread of 1.16 eV. By axis, it is first reached at 1.10 eV across c and 2.26 eV along c.", "Up to 8 eV, the mean ε₂, smoothed by 0.1 eV, has a peak of 18 at 4.3 eV.", "Light of 589 nm lies above the direct gap, so the index there is the real part of a complex one, which we haven't tested and which can change fast with the wavelength. The mean index rises by 0.9233 from 656 to 486 nm, for an Abbe number of 2.7, which doesn't count, since the crystal absorbs at or near those wavelengths.", "Sunlight (AM1.5G) offers 45.2 mA/cm² above the band gap of 1.06 eV, of which a film 500 nm thick on a mirror, with no reflection at its front, absorbs 40.3. With only the radiative loss of a perfect absorber with that gap, a film's efficiency would be 28.4%.", "The remaining notes are on the crystal's structure and ground state.", "At its size, the gap in r²SCAN is typically 20 to 40% too narrow, by our tests, and can be under half the real one."]}, "run_times": {"this_property": ["HSE06 single point with band energies (8 atoms, 100 k-points, bands at 3 k-points): 28 s on 16 vCPUs (Intel Xeon).", "r²SCAN single point with independent-particle optics (8 atoms, 196 k-points, 79 bands, k·p interpolation between the k-points): 35 s on 4 vCPUs (Intel Xeon).", "r²SCAN single point with independent-particle optics (8 atoms, 196 k-points, 1 k-point for the optics, 13 empty bands): 11 s on 4 vCPUs (Intel Xeon).", "Together these used 11 vCPU-minutes."]}}